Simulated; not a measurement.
{"formula": "Sr2CuO2Br2", "space_group": "I4/mmm", "property": "the electronic permittivity and Born charges in a chosen functional, on the same structure", "method": {"name": "the electrons' response, starting from the crystal as relaxed in r²SCAN+U+rVV10 (U = 3 eV on Cu)", "program": "our DFT code", "settings": {"functional": "hse06"}, "run_in": "HSE06", "as_run": ["Our DFT code calculated the response to a field by perturbation theory in HSE06, on the structure from r²SCAN+U+rVV10, in its magnetic order and averaged over that order's domains."], "by_quantity": ["birefringence: HSE06, on the structure from r²SCAN+U+rVV10, of the electrons alone, at long wavelengths; in size", "electronic permittivity: HSE06, on the structure from r²SCAN+U+rVV10", "refractive index: HSE06, on the structure from r²SCAN+U+rVV10, of the electrons alone, at long wavelengths"], "in_general": "Perturbation theory in the chosen functional, with no U, gives the electrons' response to a uniform field, with local fields and exchange and correlation. The structure and magnetic order stay the ground state's, so a difference between functionals is the electrons' alone. Against about 20 crystals' measurements, the mean permittivity in PBEsol was typically 10% high, in r²SCAN 4% high and in HSE06 2% off, more at narrow gaps. Our DFT code, or in a repeat VASP, gives the permittivity and the Born charges, and our own scripts impose the crystal's symmetry and the charges' sum rule, and take square roots for the indices."}, "values": {"electronic_permittivity_in_HSE06": 3.97, "refractive_index_in_HSE06": 1.993, "birefringence_in_HSE06": 0.121}, "structure": {"cell": {"a": 3.983, "c": 17.116}, "sites": [["Sr", "4e", 0, 0, 0.403], ["Cu", "2a", 0, 0, 0], ["O", "4c", 0, 0.5, 0], ["Br", "4e", 0, 0, 0.1778]], "relaxed_in": "r²SCAN+U+rVV10 (U = 3 eV on Cu)", "starting_structure": "a calculated one from the Materials Project"}, "notes_on_the_results": {"notes": ["Our DFT code calculated the response to a field by perturbation theory in HSE06, on the structure from r²SCAN+U+rVV10, in its magnetic order and averaged over that order's domains.", "Electronic permittivity ε∞, with the ions held: 4.13 in the plane of a and b and 3.65 along c, with a mean of 3.97. Well below the gap and above the vibrations, the mean gives a refractive index of 1.993, and the birefringence is 0.121, with the lower index for a field along c.", "Born charges in e, as means over directions: Sr +2.46, Cu +2.10 (principal values +1.23, +2.53 and +2.53), O −2.27 (principal values −3.04, −2.00 and −1.77), Br −1.24."]}, "run_times": {"this_calculation": ["Our DFT code, HSE06 single point (14 atoms, 24 k-points, spin-polarised): 74 s on 16 vCPUs (AMD EPYC).", "Our DFT code, HSE06 DFPT permittivity and Born charges with their ground state (14 atoms, 24 k-points, spin-polarised): 8.9 min on 32 vCPUs (Intel Xeon).", "Together these used 5.1 vCPU-hours."]}}